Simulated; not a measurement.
{"formula": "Cr2MnGeN", "space_group": "I4/mcm", "property": "relaxed structure and formation energy", "method": {"name": "r²SCAN", "program": "dft", "known_error": "On magnetic metals in our tests, it missed measured formation enthalpies by 0.08 eV per atom and volumes by 2% on average. Its competing phases and elements may have used any of our builds. Put on one zero, their energies agreed within 0.13 meV per atom in nine of ten, but about one magnetic run in fifty ended in another state."}, "notes": ["A learned potential took the relaxation's first steps, and DFT finished it. No distortion of lower symmetry was looked for, except any that an order of spins or orbitals brings, so the crystal may be unstable against one.", "The hull is built from a list of measured and predicted phases of these elements, in the same method. Most of those were relaxed by a learned potential and then loosely by DFT, which in a few left the potential's cell as it was.", "In our tests the cohesive energies of 22 transition metals missed by 0.4 eV per atom on average, and a compound carries its elements' errors in proportion.", "The states at the Fermi level are averaged over about 0.1 eV.", "Our list of phases has no other structure of this formula, so none was compared.", "r²SCAN can give a metal moments that are too large, or that the real one lacks, and can choose the wrong order.", "r²SCAN puts the magnetic metals Cr, Fe and Co too low in energy beside many of their compounds, so this crystal's energy above the hull may be too high."], "structure": {"cell": {"a": 5.381, "c": 8.27}, "sites": [["Cr", "8h", 0.1833, 0.6833, 0], ["Mn", "4a", 0, 0, 0.25], ["Ge", "4b", 0, 0.5, 0.25], ["N", "4c", 0, 0, 0]], "relaxed_in": "r²SCAN", "before_relaxation": {"source": "a calculated one, made by putting other elements into a structure from the Materials Project or the Crystallography Open Database and relaxing it with the learned potential PET-OMat", "space_group": "I4/mcm", "cell": {"a": 5.343, "c": 7.921}, "sites": [["Cr", "8h", 0.194, 0.694, 0], ["Mn", "4a", 0, 0, 0.25], ["Ge", "4b", 0, 0.5, 0.25], ["N", "4c", 0, 0, 0]]}}, "values": {"formation_energy_eV_per_atom": -0.322, "energy_above_hull_meV_per_atom": 88, "cohesive_energy_eV_per_atom": 4.1, "band_gap_eV": 0.0, "states_at_fermi_level_per_eV_per_atom": 0.52, "unenhanced_sommerfeld_coefficient_mJ_per_K2_per_mol_of_atoms": 1.23, "density_g_per_cm3": 6.81, "volume_Å3_per_atom": 11.97, "magnetic_order": "ferrimagnetic", "kind_of_order_is_decided_in_this_method": true, "net_moment_μB_per_formula_unit": 0.98, "dimensions_of_bonding": 3, "is_polar": false, "nearest_neighbours_Å": {"Cr–N": 1.97, "Mn–N": 2.07, "Cr–Ge": 2.49}, "neighbours": {"Cr": "2 N at 1.97 Å (150° apart), 2 Ge at 2.49 Å, 5 Cr (4 at 2.78 and 1 at 2.79 Å) and 4 Mn at 2.86 Å", "Mn": "2 N at 2.07 Å (180° apart), 4 Ge at 2.69 Å and 8 Cr at 2.86 Å", "Ge": "4 Cr at 2.49 Å and 4 Mn at 2.69 Å", "N": "4 Cr at 1.97 Å and 2 Mn at 2.07 Å [NCr₄Mn₂ octahedron]"}, "shortest_distances_of_other_pairs_Å": {"Mn–Mn": 3.81, "Ge–Ge": 3.81}, "lowest_mixture_of_other_formulas": [{"formula": "CrN", "space_group": "Fm-3m", "share_of_atoms": 0.4, "formation_energy_eV_per_atom": -0.862, "structure_is_from": "the Materials Project"}, {"formula": "Mn5Ge3", "space_group": "P6_3/mcm", "share_of_atoms": 0.32, "formation_energy_eV_per_atom": -0.193, "structure_is_from": "the Materials Project"}, {"formula": "Cr5Ge3", "space_group": "I4/mcm", "share_of_atoms": 0.213, "formation_energy_eV_per_atom": -0.012, "structure_is_from": "the Materials Project"}, {"formula": "Cr", "share_of_atoms": 0.067}], "energy_above_that_mixture_meV_per_atom": 88}, "notes_on_the_results": {"notes": ["The formation energy is relative to antiferromagnetic bcc Cr, antiferromagnetic δ-Mn (lower in r²SCAN than its usual form), diamond Ge and N₂ molecules."]}, "run_times": {"relaxation_and_ground_state": ["r²SCAN single point, 21 runs (10 atoms): from 8 s (75 k-points, spin-polarised) to 65 s (432 k-points, spin-polarised, light settings) on 4 vCPUs (AMD EPYC), summing to 8.0 min.", "r²SCAN single point, 15 runs (spin-polarised): from 8 s (20 atoms, 200 k-points, light settings) to 22 s (10 atoms, 432 k-points, light settings) on 16 vCPUs (AMD EPYC), summing to 3.5 min.", "r²SCAN relaxation, 9 runs (spin-polarised): from 10 s (10 atoms, 7×7×7 k-mesh, 5 steps) to 58 s (20 atoms, 245 k-points, 10 steps) on 16 vCPUs (AMD EPYC), summing to 4.2 min.", "r²SCAN single point with band energies (10 atoms, 9×9×9 k-mesh, bands at 163 k-points, spin-polarised): 16 s on 16 vCPUs (AMD EPYC).", "Together these used 2.7 vCPU-hours."]}}